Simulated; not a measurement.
{"series": "Capture at the levels of Al_Hf–v_O in monoclinic HfO₂", "what_changes": "the charge", "about": "These values are gathered from the members' own records, and the series may have further members that aren't given here. A pair of members is compared in the methods that have both. The methods disagree on it if two put it in opposite orders, each by more than any stated margin, and it's otherwise too close to tell if one is within that margin. Signs are counted likewise. A percentage is null where the mean size is within the margin. Agreement between methods doesn't show that they're right.", "quantities": [{"quantity": "the level above the valence band, in eV", "methods_and_checks": ["DFT, in supercells of 120 to 224 sites, with the screened hybrid HSE06, r²SCAN with 1/ε∞ of exact exchange (DD-r²SCAN), the middle-range hybrid HISS and plain r²SCAN. Each has its own band edges and its own curves, along the line between the two charges' minima. A small v is a vacancy. HSE06's levels passed their lab check, missing 55 measured ones, mostly in Si, Ge and GaN, by 0.13 eV on average (10% of the gap), while HISS's and r²SCAN's failed it. HSE06's differences within a host missed by 0.14 eV, nearly their own mean size, its only three in oxides were about 0.4 eV too shallow, and no gate oxide or silicon nitride was checked."], "members": [{"member": "(+2/+1)", "note": "It lies on site 2 of O's 2 kinds (3 Hf at a mean 2.08 Å in the crystal). Its own record has further notes. It's outside the gap in r²SCAN.", "HSE06": 0.59, "DD-r²SCAN": 1.09, "HISS": 1.12, "r²SCAN": -0.08}, {"member": "(+1/0)", "note": "It lies on site 2 of O's 2 kinds (3 Hf at a mean 2.08 Å in the crystal).", "HSE06": 4.29, "DD-r²SCAN": 4.69, "HISS": 4.91, "r²SCAN": 3.48}, {"member": "(-1/-2)", "note": "It lies on site 1 of O's 2 kinds (4 Hf at a mean 2.20 Å in the crystal). Its own record has further notes. It's outside the gap in r²SCAN.", "HSE06": 5.61, "DD-r²SCAN": 6.11, "HISS": 6.37, "r²SCAN": 4.74}], "agreement": {"margin": 0.03, "all methods": {"on_each_pair's_order": {"agree": 3, "disagree": 0}}, "DD-r²SCAN against HSE06": {"on_each_member's_sign": {"agree": 3, "disagree": 0}, "on_each_pair's_order": {"agree": 3, "disagree": 0}, "mean_difference": 0.467, "mean_absolute_difference_as_percent_of_the_mean_size": 13.3}, "HISS against HSE06": {"on_each_member's_sign": {"agree": 3, "disagree": 0}, "on_each_pair's_order": {"agree": 3, "disagree": 0}, "mean_difference": 0.637, "mean_absolute_difference_as_percent_of_the_mean_size": 18.2, "mean_absolute_difference_in_changes_between_members_as_percent_of_their_mean_size": 4.6}, "r²SCAN against HSE06": {"on_each_pair's_order": {"agree": 3, "disagree": 0}, "mean_difference": -0.783, "mean_absolute_difference_as_percent_of_the_mean_size": 22.4, "mean_absolute_difference_in_changes_between_members_as_percent_of_their_mean_size": 4.0}}}, {"quantity": "the mean of the two charges' relaxation energies, in eV", "methods_and_checks": ["DFT, in supercells of 120 to 224 sites, with the screened hybrid HSE06, r²SCAN with 1/ε∞ of exact exchange (DD-r²SCAN), the middle-range hybrid HISS and plain r²SCAN. Each has its own band edges and its own curves, along the line between the two charges' minima. A small v is a vacancy. These missed their lab check: 20 in HSE06, mostly in GaN, were too large by 0.17 eV on average (53% of their mean), as an offset and not a factor, though changes within a host were good to 28%."], "members": [{"member": "(+2/+1)", "note": "It lies on site 2 of O's 2 kinds (3 Hf at a mean 2.08 Å in the crystal). Its own record has further notes. HSE06's, DD-r²SCAN's, HISS's and r²SCAN's rest on an extended curve.", "HSE06": 1.44, "DD-r²SCAN": 1.6, "HISS": 1.72, "r²SCAN": 1.13}, {"member": "(+1/0)", "note": "It lies on site 2 of O's 2 kinds (3 Hf at a mean 2.08 Å in the crystal).", "HSE06": 1.16, "DD-r²SCAN": 1.2, "HISS": 1.24, "r²SCAN": 1.1}, {"member": "(-1/-2)", "note": "It lies on site 1 of O's 2 kinds (4 Hf at a mean 2.20 Å in the crystal). Its own record has further notes. HSE06's, DD-r²SCAN's, HISS's and r²SCAN's rest on an extended curve.", "HSE06": 0.78, "DD-r²SCAN": 0.84, "HISS": 0.86, "r²SCAN": 0.68}], "agreement": {"margin": 0.03, "all methods": {"on_each_member's_sign": {"agree": 3, "disagree": 0}, "on_each_pair's_order": {"disagree": 0}}, "DD-r²SCAN against HSE06": {"on_each_member's_sign": {"agree": 3, "disagree": 0}, "on_each_pair's_order": {"agree": 3, "disagree": 0}, "mean_difference": 0.0867, "mean_absolute_difference_as_percent_of_the_mean_size": 7.7, "mean_absolute_difference_in_changes_between_members_as_percent_of_their_mean_size": 18.2}, "HISS against HSE06": {"on_each_member's_sign": {"agree": 3, "disagree": 0}, "on_each_pair's_order": {"agree": 3, "disagree": 0}, "mean_difference": 0.147, "mean_absolute_difference_as_percent_of_the_mean_size": 13.0, "mean_absolute_difference_in_changes_between_members_as_percent_of_their_mean_size": 30.3}, "r²SCAN against HSE06": {"on_each_member's_sign": {"agree": 3, "disagree": 0}, "on_each_pair's_order": {"disagree": 0}, "mean_difference": -0.157, "mean_absolute_difference_as_percent_of_the_mean_size": 13.9, "mean_absolute_difference_in_changes_between_members_as_percent_of_their_mean_size": 37.9}}}, {"quantity": "the classical barrier to capturing an electron, in eV, where the level is in the gap and the curves give one under 2.5", "methods_and_checks": ["DFT, in supercells of 120 to 224 sites, with the screened hybrid HSE06, r²SCAN with 1/ε∞ of exact exchange (DD-r²SCAN), the middle-range hybrid HISS and plain r²SCAN. Each has its own band edges and its own curves, along the line between the two charges' minima. A small v is a vacancy. These missed their lab check: half of 16 in HSE06 were 0.12 to 2.3 eV where the measured activation energy is under 0.09, so a high one doesn't show that the real capture is slow."], "members": [{"member": "(+2/+1)", "note": "It lies on site 2 of O's 2 kinds (3 Hf at a mean 2.08 Å in the crystal). Its own record has further notes. HSE06's is over 2.5."}, {"member": "(+1/0)", "note": "It lies on site 2 of O's 2 kinds (3 Hf at a mean 2.08 Å in the crystal). HSE06's rests on an extended curve.", "HSE06": 0.02, "HISS": 0.05, "r²SCAN": 0.0}, {"member": "(-1/-2)", "note": "It lies on site 1 of O's 2 kinds (4 Hf at a mean 2.20 Å in the crystal). Its own record has further notes. DD-r²SCAN's rests on an extended curve.", "DD-r²SCAN": 0.03}]}, {"quantity": "the classical barrier to capturing a hole, in eV, where the level is in the gap and the curves give one under 2.5", "methods_and_checks": ["DFT, in supercells of 120 to 224 sites, with the screened hybrid HSE06, r²SCAN with 1/ε∞ of exact exchange (DD-r²SCAN), the middle-range hybrid HISS and plain r²SCAN. Each has its own band edges and its own curves, along the line between the two charges' minima. A small v is a vacancy. These missed their lab check: half of 16 in HSE06 were 0.12 to 2.3 eV where the measured activation energy is under 0.09, so a high one doesn't show that the real capture is slow."], "members": [{"member": "(+2/+1)", "note": "It lies on site 2 of O's 2 kinds (3 Hf at a mean 2.08 Å in the crystal). Its own record has further notes. DD-r²SCAN's and HISS's rest on an extended curve.", "DD-r²SCAN": 0.04, "HISS": 0.06}, {"member": "(+1/0)", "note": "It lies on site 2 of O's 2 kinds (3 Hf at a mean 2.08 Å in the crystal)."}, {"member": "(-1/-2)", "note": "It lies on site 1 of O's 2 kinds (4 Hf at a mean 2.20 Å in the crystal). Its own record has further notes. HSE06's is over 2.5."}]}]}